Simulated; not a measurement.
{"formula": "La2MgGe2", "space_group": "P4/mbm", "property": "plasma frequency and Fermi velocity", "method": {"name": "r²SCAN", "program": "The DFT code and BoltzTraP2 26.3.1", "known_error": "In our tests on 28 metals, its plasma frequencies missed the measured ones by 13% in the median and were mostly too high, most of all in the magnets Fe and FeSn, at 1.7 and 2.6 times the measured."}, "notes": ["BoltzTraP2 interpolated the bands from 1305 irreducible k-points. The sums over the Fermi surface are at 300 K, without spin–orbit coupling. The plasma frequency is Drude's, unscreened. All electrons are taken to have one mean free path λ, which isn't calculated. Correlations that make electrons heavier are left out."], "structure": {"cell": {"a": 7.616, "c": 4.508}, "sites": [["La", "4g", 0.1791, 0.6791, 0], ["Mg", "2b", 0, 0, 0.5], ["Ge", "4h", 0.3819, 0.8819, 0.5]], "relaxed_in": "r²SCAN", "starting_structure": "a calculated one from the Alexandria database"}, "values": {"plasma_frequency_eV": 2.26, "rms_fermi_velocity_1e5_m_per_s": 3.9, "resistivity_times_mean_free_path_1e-16_ohm_m2": 38.5, "lowest_plasma_frequency_eV": 2.14, "highest_plasma_frequency_eV": 2.48, "resistivity_times_mean_free_path_along_best_axis_1e-16_ohm_m2": 33.5, "resistivity_times_mean_free_path_along_worst_axis_1e-16_ohm_m2": 41.6}, "ground_state": {"method": "r²SCAN", "program": "dft", "energy_above_hull_meV_per_atom": 0, "magnetic_order": "none"}, "notes_on_the_results": {"notes": ["The plasma frequency is 2.14 eV in the ab plane and 2.48 along c, with a root mean square of 2.26. On their own k-mesh, these sums have 0.34 states per eV and atom at the Fermi level.", "The resistivity times λ is 41.6 × 10⁻¹⁶ Ω m² in the ab plane and 33.5 along c, with a harmonic mean of 38.5."]}, "run_times": {"this_property": ["r²SCAN single point with band energies (10 atoms, 225 k-points, bands at 40 k-points): 19 s on 4 vCPUs (AMD EPYC).", "r²SCAN single point with band energies, 8 runs (10 atoms, 225 k-points): from 9 s (bands at 90 k-points) to 39 s (bands at 1,305 k-points) on 16 vCPUs (AMD EPYC), summing to 2.7 min.", "BoltzTraP2, band interpolation and Boltzmann transport, 5 runs (10 atoms, 5 bands): from 2 s (40 irreducible k-points) to 16 s (1,305 irreducible k-points) on 4 vCPUs (AMD EPYC), summing to 28 s.", "Together these used 47 vCPU-minutes."]}}